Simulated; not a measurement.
{"formula": "CoIrGa2", "space_group": "Fm-3m", "property": "plasma frequency and Fermi velocity", "method": {"name": "r²SCAN", "program": "The DFT code and BoltzTraP2 26.3.1", "known_error": "In our tests on 28 metals, its plasma frequencies missed the measured ones by 13% in the median and were mostly too high, most of all in the magnets Fe and FeSn, at 1.7 and 2.6 times the measured."}, "notes": ["BoltzTraP2 interpolated the bands from 189 irreducible k-points. The sums over the Fermi surface are at 300 K, without spin–orbit coupling, averaged over magnetic domains. The plasma frequency is Drude's, unscreened. All electrons are taken to have one mean free path λ, which isn't calculated. Correlations that make electrons heavier are left out.", "These are the figures of the magnetic order that is given, and can change much with that order.", "The remaining notes are on the crystal's structure and ground state.", "r²SCAN puts the magnetic metals Cr, Fe and Co too low in energy beside many of their compounds, so one that has been made can seem unstable, most of all where that element is among its competing phases.", "r²SCAN can give a metal moments that are too large, or that the real one lacks, and can choose the wrong order."], "structure": {"cell": {"a": 5.93}, "sites": [["Co", "4a", 0, 0, 0], ["Ir", "4b", 0.5, 0.5, 0.5], ["Ga", "8c", 0.25, 0.25, 0.25]], "relaxed_in": "r²SCAN", "starting_structure": "a calculated one from the Materials Project"}, "values": {"plasma_frequency_eV": 4.83, "rms_fermi_velocity_1e5_m_per_s": 6.77, "resistivity_times_mean_free_path_1e-16_ohm_m2": 14.9}, "ground_state": {"method": "r²SCAN", "program": "dft", "energy_above_hull_meV_per_atom": 33, "magnetic_order": "antiferromagnetic"}, "notes_on_the_results": {"notes": ["On their own k-mesh, these sums have 0.25 states per eV and atom at the Fermi level."]}, "run_times": {"this_property": ["r²SCAN single point with band energies, 3 runs (8 atoms, 2,048 k-points, spin-polarised): from 14 s (bands at 84 k-points) to 19 s (bands at 189 k-points) on 16 vCPUs, summing to 51 s.", "BoltzTraP2, band interpolation and Boltzmann transport, 2 runs (8 atoms, 10 bands): 12 s (84 irreducible k-points) and 12 s (189 irreducible k-points) on 4 vCPUs (AMD EPYC).", "Together these used 15 vCPU-minutes."]}}